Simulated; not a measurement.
{"formula": "InAlP2", "space_group": "P-4m2", "property": "a dopant's or impurity's charge states, levels and formation energy", "of": {"defect": "Sc on In's site"}, "series": ["Guests on In's site in InAlP2 (P-4m2)", "Sc on In's site in different crystals"], "results": {"r²SCAN": {"method": {"name": "r²SCAN supercell at one k-point, searched from several starting structures in PBEsol, corrected for its size, and set against HSE06's band edges, with the energies of the states that are stable or nearly so from a larger supercell of 96 atoms", "program": "VASP 6.6.1 for the supercells and the alignment of the band edges, and our DFT code for the host's permittivities, gap in HSE06 and competing phases, with our own scripts for the search, the relaxations and the size correction", "known_error": "As it's run here, against 16 measured levels of s and p elements on a site (12 in Si or Ge), this method was 0.09 eV off on average, or 7% of the gap (34% at worst), where guessing mid-gap is 31% off. That passed our mark. It gave no value for 2 more. The tests of the method as it's run here weren't blind: the calculation, and our rules for which values count, were refined after results on those cases had been seen, though nothing was fitted to them. Formation energies were checked only for 8 interstitial 3d metals in Si, and were 0.43 eV (16%) from measured ones on average, and mostly too low.", "formation_energies": "They are VASP's, all lowered by 0.02 eV, which is our DFT code's difference from it on single points at a charge of 0, each with its own elements. That is because VASP's PAW files here are lighter."}, "values": {"host_band_gap_in_HSE06_eV": 2.27, "stable_charges": [0], "transition_levels": [], "formation_energy_with_fermi_level_at_valence_band_top_eV": {"0": 1.38, "-1": 3.91, "-2": 6.68}, "formation_energy_with_fermi_level_in_mid_gap_eV": 1.38, "growth_for_these_energies": {"favours_the_defect": "most", "chemical_potentials_from_elements_at_0_K_eV": {"Sc": -3.39, "In": -0.76}, "in_equilibrium_with": ["the phases into which the crystal would decompose, in its place", "solid InP from the Materials Project", "solid ScP from the Materials Project"]}}, "bader_charges": {"method": "Bader's partition of r²SCAN's density in our DFT code, on VASP's structures and spins, in units of e. They are usually much smaller than formal charges.", "by_the_cell's_charge": {"0": {"guest": 1.73, "atom_that_it_replaces": 0.97, "nearest_neighbours": [{"element": "P", "count": 4, "mean_charge": -1.77, "in_the_perfect_crystal": -1.59}]}}}, "second_code": {"method": "Our DFT code repeated the stable states in r²SCAN as single points on VASP's structures and spins, with its own PAW files and its own energies of the elements. It then searched each for a lower electronic state, with the spin free and the atoms held. The structures, the band edges, any change in a larger supercell and any hydrogen-like estimate are taken from the first calculation, so those aren't checked.", "formation_energy_from_the_elements_in_mid_gap": {"VASP_eV": -1.24, "dft_eV": -1.26, "difference_as_percent": -1.7}, "search_by_charge": {"0": "It found no state more than 0.05 eV lower."}}}, "HSE06": {"method": {"name": "HSE06 supercell at one k-point, with the atoms relaxed from where r²SCAN left them after a search in PBEsol, and corrected for its size, with r²SCAN's changes of energy in a larger supercell of 96 atoms", "program": "Our DFT code, after the semilocal runs in VASP 6.6.1, with our own scripts for the search, the relaxations and the size correction", "known_error": "As it's run here, against 18 measured levels of s and p elements on a site (13 in Si or Ge), this method was 0.08 eV off on average, or 9% of the gap (36% at worst), and mostly too high, where guessing mid-gap is 32% off. That passed our mark. The tests of the method as it's run here weren't blind: the calculation, and our rules for which values count, were refined after results on those cases had been seen, though nothing was fitted to them."}, "values": {"host_band_gap_eV": 2.27, "stable_charges": [0], "transition_levels": []}}, "DD-RSH-CAM": {"method": {"name": "DD-RSH-CAM supercell at one k-point, with the atoms relaxed from where r²SCAN left them after a search in PBEsol, and corrected for its size, with r²SCAN's changes of energy in a larger supercell of 96 atoms", "program": "Our DFT code, after the semilocal runs in VASP 6.6.1, with our own scripts for the search, the relaxations and the size correction", "known_error": "As it's run here, against 16 measured levels of s and p elements on a site (13 in Si or Ge), this method was 0.10 eV off on average, or 10% of the gap (42% at worst), and mostly too high, where guessing mid-gap is 31% off. That passed our mark. It gave no value for 2 more. The tests of the method as it's run here weren't blind: the calculation, and our rules for which values count, were refined after results on those cases had been seen, though nothing was fitted to them."}, "values": {"host_band_gap_eV": 2.38, "stable_charges": [0], "transition_levels": []}}}, "agreement": "The functionals r²SCAN, HSE06 and DD-RSH-CAM agree that this defect stays neutral, with no donor or acceptor level. These results aren't independent: the hybrids start from r²SCAN's structures and spins, or from each other's, and try no other charge, and r²SCAN takes HSE06's band edges.", "formation_energy_from_the_elements_in_mid_gap": {"about": "The guest comes from its element at 0 K, and any atom that it replaces returns to its own, so no compound limits their chemical potentials. The Fermi level is in the middle of HSE06's gap, and each method has its own lowest charge there. The elements have r²SCAN's structures and magnetic orders in each method, but for weak moments and moves worth under 0.05 eV, and any change that r²SCAN found in a larger supercell is added in each. Unless it's noted otherwise, the r²SCAN and rev-vdW-DF2 values are VASP's, shifted by our DFT code's difference from it on single points in r²SCAN. The HSE06 value comes from the same code and supercells as its levels, with no dispersion forces. The rev-vdW-DF2 value comes from single points in VASP on r²SCAN's structures and spins, at each charge within 0.5 eV of the lowest in r²SCAN. HSE06's and rev-vdW-DF2's formation energies haven't been checked against measurements. HSE06's value rests on elemental Sc, and a hybrid is poorly suited to a metal with partly filled d bands.", "r²SCAN": {"program": "VASP, shifted towards our DFT code", "charge": 0, "energy_eV": -1.26}, "HSE06": {"program": "our DFT code", "charge": 0, "energy_eV": -1.35, "by_charge_with_fermi_level_at_valence_band_top_eV": {"0": -1.35}}, "rev-vdW-DF2": {"program": "VASP, shifted towards our DFT code", "charge": 0, "energy_eV": -1.25}, "agreement": {"on_the_sign": "they agree", "spread_eV": 0.1, "spread_as_percent_of_the_mean_size": 8}}, "explaining_quantities": {"about": "These are for the first supercell, and the charges that came out stable, except those whose energy is only an estimate. Each functional relaxes from the last one's structure, and stops once it's predicted to gain under 8 meV more (16 in r²SCAN, after its first step), so distances may be a few hundredths of an Å off its own minimum, or still the last one's. One k-point can split bonds that should be equal, by as much as 6% for a soft centre in a narrow gap, and so a splitting of that size doesn't show a real distortion. A guest's move off its site may be false too. Orbitals are Kohn–Sham ones at the supercell's one k-point, which misses the band edges, and count from that functional's own valence-band top with no correction for the cell's charge, so they aren't transition levels. The nearest atoms needn't all be bonded.", "host_band_edges_on_r²SCAN's_structure_with_the_mean_potentials_aligned": {"r²SCAN": {"valence_band_top_eV": 0.0, "conduction_band_bottom_eV": 1.92}, "HSE06": {"valence_band_top_eV": -0.27, "conduction_band_bottom_eV": 2.0}}, "host_static_permittivity_in_r²SCAN_principal_values": [10.9, 10.9, 11.0], "r²SCAN": {"moments_and_shares": "within VASP's atomic spheres", "nearest_atoms_of_the_replaced_atom_Å": {"P": [2.54, 2.54, 2.54, 2.54]}, "by_charge": {"0": {"nearest_atoms_Å": {"P": [2.55, 2.55, 2.56, 2.56]}, "guest_off_its_site_Å": 0.02, "largest_move_of_a_host_atom_Å": 0.04, "the_cell's_moment_μB": 0, "highest_filled_orbital": {"eV": -0.39, "percent_on_the_guest": 1}, "lowest_empty_orbital": {"eV": 2.01, "percent_on_the_guest": 40}}}}, "HSE06": {"moments_and_shares": "Hirshfeld's and Voronoi's, in our DFT code", "nearest_atoms_of_the_replaced_atom_Å": {"P": [2.54, 2.54, 2.54, 2.54]}, "by_charge": {"0": {"nearest_atoms_Å": {"P": [2.53, 2.53, 2.53, 2.53]}, "guest_off_its_site_Å": 0.01, "largest_move_of_a_host_atom_Å": 0.04, "the_cell's_moment_μB": 0, "highest_filled_orbital": {"eV": -0.42, "percent_on_the_guest": 0}, "lowest_empty_orbital": {"eV": 2.42, "percent_on_the_guest": 13}}}}, "DD-RSH-CAM": {"moments_and_shares": "Hirshfeld's and Voronoi's, in our DFT code", "nearest_atoms_of_the_replaced_atom_Å": {"P": [2.54, 2.54, 2.54, 2.54]}, "by_charge": {"0": {"nearest_atoms_Å": {"P": [2.52, 2.53, 2.53, 2.53]}, "guest_off_its_site_Å": 0.01, "largest_move_of_a_host_atom_Å": 0.04, "the_cell's_moment_μB": 0, "highest_filled_orbital": {"eV": -0.42, "percent_on_the_guest": 0}, "lowest_empty_orbital": {"eV": 2.56, "percent_on_the_guest": 10}}}}}, "structure": {"host": {"relaxed_in": "r²SCAN", "relaxed_by": "our DFT code", "cell": {"a": 4.016, "c": 5.694}, "sites": [["In", "1a", 0, 0, 0], ["Al", "1c", 0.5, 0.5, 0.5], ["P", "2g", 0, 0.5, 0.2724]], "starting_structure": "a calculated one, made by putting other elements into a structure from the Materials Project or the Crystallography Open Database and relaxing it with the learned potential PET-OMat"}, "defect_in_r²SCAN": {"supercell_vectors_Å": [[-4.016, -8.033, -5.694], [4.016, -8.033, 5.694], [-8.033, 4.016, 5.694]], "the_16_nearest_atoms_from_the_guest_by_charge_Å": {"0": [["P", 0.0, -2.01, 1.57], ["P", 0.0, 2.02, 1.57], ["P", -1.99, 0.0, -1.6], ["P", 2.0, 0.0, -1.6], ["In", 3.99, 0.01, -0.01], ["In", -4.0, 0.0, -0.02], ["In", 0.0, -4.0, -0.02], ["In", 0.01, 4.0, -0.02], ["Al", 2.01, -2.02, 2.85], ["Al", -2.01, -2.02, 2.85], ["Al", 2.01, 2.02, 2.85], ["Al", -2.02, 2.02, 2.85], ["Al", -2.01, 2.01, -2.88], ["Al", -2.01, -2.02, -2.88], ["Al", 2.01, -2.01, -2.88], ["Al", 2.02, 2.01, -2.88]]}}}, "notes": {"on all the methods": ["Charges from +2 to −2 were calculated, in a supercell of 48 atoms whose images lie 10.6 Å apart. There, at one mean-value k-point, away from Γ, VASP relaxed 27 defect structures with PBEsol, and then, with r²SCAN, the best at each charge that the defect held. A relaxation stops, often at its first step in the second functional, once it is predicted to gain under 4 meV more in the first or 8 meV in the second (16 after its first step), and that gain is counted. One that runs out of steps may have up to 50 meV left. The size correction (after Kumagai and Oba) uses a static permittivity of 10.9 to 11.0 by axis. Of the structures in PBEsol, 8 began from random distortions, at charges of 0 and −1. Where PBEsol left other forms near the best there, the lowest few were relaxed in r²SCAN too. Last, one in PBEsol began from the best structure of a nearby charge. That stage found no clearly lower state that is counted.", "An electron that might trap itself beside it wasn't sought.", "Only the nearest neighbours are listed, so longer bonds may be left out.", "Every value leaves out spin–orbit coupling, which in r²SCAN narrows the host's gap by 0.05 eV (3%).", "The host was relaxed with its symmetry kept. On a coarser k-mesh that both codes took, VASP's gap with the supercell's PAW files differs from our DFT code's in HSE06 by +0.003 eV (+0.1%), and in DD-RSH-CAM by +0.011 eV (+0.5%).", "DD-RSH-CAM's share of exact exchange comes from the electronic permittivity in r²SCAN, and wasn't made self-consistent. Fitted to the screening in the random-phase approximation on r²SCAN's bands, its inverse range is 1.22 Å⁻¹.", "The search can still miss a lower structure. In 91 settled defects of a random sample, twelve further random starting structures at each charge that they held lowered the least energy at some Fermi level by over 0.1 eV in 11, in r²SCAN's first supercell. The median of those falls was 0.4 eV (17% of the gap), and the largest 1.9 eV. Counting unstable charges too, 27 of 424 states fell by over 0.1 eV. This record's values include no such further random structures.", "To scale any error here, 0.1 eV is 4.4% of this crystal's gap in HSE06. The tests and other runs of ours that the methods' notes cite mostly used earlier builds of the programs."], "on r²SCAN": ["Aligned by the mean electrostatic potential, HSE06's valence-band top lies 0.27 eV below r²SCAN's, and its conduction-band bottom 0.08 eV above r²SCAN's, whose gap is 1.92 eV with the supercell's settings. Unless it is said below, a deep level stays put while those edges move, so its depth changes by that edge's shift.", "With r²SCAN, VASP also relaxed the states that are stable or nearly so in a larger supercell, of 96 atoms whose images lie 13.9 Å apart, and corrected them likewise. That changed their energies by +0.06 eV at 0 and +0.13 eV at −1. The results include those changes, while the structures are the first cell's. Any other charge takes the change of the nearest one that was repeated. Counting from the valence-band top, the first cell alone gave no level in the gap.", "The defect is neutral at every Fermi level, with no level in the gap. No negative state was found to be stable in the gap (though the crossing (0/−1) lies only 0.26 eV inside the conduction band).", "At a charge of 0, it has 4 P at 2.56 Å, where In had 4 P at 2.54 Å.", "These energies put the crystal 14 meV per atom above its competing phases of other formulas, which is within the functional's error, so it is taken as level with them, which narrows the chemical potentials' range or fixes them.", "Where Sc has a partly filled d or f shell, its levels are less sure, since r²SCAN misplaces such a shell.", "With the Fermi level at the valence-band top, the formation energy is 2.83 eV at a charge of +2. By these runs that charge is never stable, and in a larger cell the defect may not keep it.", "At a charge of −1 and −2, where it isn't stable, the last carriers may be the band's own, which only so small a cell holds near the defect.", "The chemical potentials rest on energies at 0 K in r²SCAN, by our DFT code, of the elements, the host and any competing phases, each relaxed within its symmetry and searched for lower magnetic states in small cells. Those phases were picked from lists of known and predicted crystals by earlier calculations and learned potentials' estimates, so one may have been missed. Unmeasured cells that seem to be only the host with a little of the guest weren't counted.", "The formation energy depends only on the difference between the two chemical potentials, and other pairs may give the same."], "on HSE06": ["Our DFT code then relaxed the perfect cell and four of the defect's structures in HSE06, on the same lattice. The perfect cell's atoms hardly moved. The valence-band top and the gap of 2.27 eV are HSE06's by our DFT code for the crystal's own cell, whose atoms were relaxed likewise, but on a k-mesh and with its symmetry kept. That hardly changed the gap.", "At each structure's end our DFT code searched for a lower electronic state, with the net spin free. The atoms were held in that search, so it can miss a state that is lower only once they have moved. For the states that count it found none more than 0.03 eV lower.", "With r²SCAN, VASP also relaxed the states that are stable or nearly so in a larger supercell, of 96 atoms whose images lie 13.9 Å apart, and corrected them likewise. That changed their energies by +0.06 eV at 0 and +0.13 eV at −1. HSE06 wasn't run in that cell, and its energies at those charges are given the same changes. Any other charge takes the change of the nearest one that was repeated.", "The defect is neutral at every Fermi level, with no level found in the gap. No positive state was found to be stable in the gap. No negative state was found to be stable in the gap (though the crossing (0/−1) lies only 0.21 eV inside the conduction band).", "Counting from the valence-band top, the study from r²SCAN's energies, in the same gap, has no level in the gap.", "At a charge of 0, it has 4 P at 2.53 Å, where In had 4 P at 2.54 Å.", "The defect's own relaxation in HSE06 gained 0.01 eV at +2, 0.01 eV at 0, 0.01 eV at −1 and 0.01 eV at −2.", "Where Sc has a partly filled d or f shell, its levels are less sure, since its starting structures and spins come from semilocal functionals, and a hybrid too can misplace such a shell."], "on DD-RSH-CAM": ["Our DFT code then relaxed the perfect cell and four of the defect's structures in DD-RSH-CAM, on the same lattice. The perfect cell's atoms moved by up to 0.01 Å, which gained 0.00 eV, and the defect's structures were given the same moves beforehand. The valence-band top and the gap of 2.38 eV are DD-RSH-CAM's by our DFT code for the crystal's own cell, whose atoms were relaxed likewise, but on a k-mesh and with its symmetry kept. That hardly changed the gap. DD-RSH-CAM's share of exact exchange falls from 100% at short range to 12% at long range, which is the inverse of the crystal's electronic permittivity, and is half way between at 0.4 Å.", "At each structure's end our DFT code searched for a lower electronic state, with the net spin free. The atoms were held in that search, so it can miss a state that is lower only once they have moved. For the states that count it found none more than 0.03 eV lower.", "With r²SCAN, VASP also relaxed the states that are stable or nearly so in a larger supercell, of 96 atoms whose images lie 13.9 Å apart, and corrected them likewise. That changed their energies by +0.06 eV at 0 and +0.13 eV at −1. DD-RSH-CAM wasn't run in that cell, and its energies at those charges are given the same changes. Any other charge takes the change of the nearest one that was repeated.", "The defect is neutral at every Fermi level, with no level found in the gap. No positive state was found to be stable in the gap. No negative state was found to be stable in the gap (though the crossing (0/−1) lies only 0.14 eV inside the conduction band).", "Counting from the valence-band top, the study from r²SCAN's energies, in HSE06's gap of 2.3 eV, has no level in the gap.", "At a charge of 0, it has 4 P at 2.53 Å, where In had 4 P at 2.54 Å.", "The defect's own relaxation in DD-RSH-CAM gained 0.01 eV at +2, 0.01 eV at 0, 0.01 eV at −1 and 0.02 eV at −2.", "Where Sc has a partly filled d or f shell, its levels are less sure, since its starting structures and spins come from semilocal functionals, and a hybrid too can misplace such a shell."]}, "run_times": ["HSE06 single point, with a search for lower states, in our DFT code (48 atoms): 66 s on 8 vCPUs (AMD EPYC).", "HSE06 relaxation, with a search for lower states, in our DFT code, 5 runs (48 atoms): 31 to 202 s each on 8 vCPUs (AMD EPYC).", "HSE06 band edges of the host in our DFT code (4 atoms): 3 s on 16 vCPUs (AMD EPYC).", "HSE06 relaxation of the host's own cell in our DFT code (4 atoms): 10 s on 8 vCPUs (Intel Xeon).", "HSE06 band edges of the host in our DFT code (4 atoms): 5 s on 8 vCPUs (AMD EPYC).", "DD-RSH-CAM single point, with a search for lower states, in our DFT code (48 atoms): 85 s on 8 vCPUs (AMD EPYC).", "DD-RSH-CAM relaxation, with a search for lower states, in our DFT code, 5 runs (48 atoms): 56 to 479 s each on 8 vCPUs (AMD EPYC, Intel Xeon).", "DD-RSH-CAM band edges of the host in our DFT code (4 atoms): 5 s on 16 vCPUs (AMD EPYC).", "DD-RSH-CAM relaxation of the host's own cell in our DFT code (4 atoms): 28 s on 8 vCPUs (Intel Xeon).", "DD-RSH-CAM band edges of the host in our DFT code (4 atoms): 12 s on 8 vCPUs (Intel Xeon).", "HSE06 single point of a reference in our DFT code, 2 runs (1 to 2 atoms): 15 to 18 s each on 8 vCPUs (AMD EPYC).", "r²SCAN single point, with a search for lower states, in our DFT code, 2 runs (48 atoms): 36 to 45 s each on 8 vCPUs (Intel Xeon).", "r²SCAN single point of a reference in our DFT code, 2 runs (1 to 2 atoms): 4 to 7 s each on 8 vCPUs (AMD EPYC)."]}